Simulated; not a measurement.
{"material": "amorphous SiO₂/largely crystalline HfO₂ with an oxide layer of Tm, at 3.6×10¹⁴ cations/cm²", "family": "thinner and thicker dipole layers between amorphous silica and largely crystalline hafnia", "design": {"dopant": "Tm", "codopant": null, "share": 50, "cations": 4}, "added_cations_1e14_per_cm2": {"Tm": 3.63}, "method": "Learned potentials made this structure. NEP89 quenched the two films, and PET-MAD relaxed them, and then, with every mass set to 25 u, melted the middle of the stack at 5000 K, held it at 3200 K for 4.5 ps, cooled it to 1400 K in 9 ps and then to 100 K, and relaxed it. r²SCAN in our DFT code at 500 eV (PAW, Γ point, dipole correction) then relaxed it for up to 12 steps, towards 0.12 eV/Å. Atoms tagged 0 stayed where the potentials put them, and those tagged 2 moved as one body. The undoped stacks' and crystalline oxides' values were calculated beforehand in our DFT code, with the same PAW files. A threshold shift is the vacuum step of a blank, which is the same stack with a layer of HfO₂, less this stack's. The learned potential is poor for open 4f shells, so it melted Lu in place of Tm, and only the DFT relaxation tells the two apart. There Tm is trivalent, with its 4f electrons held in the core, so their levels are left out of the gap. The blank's layer has as many cations as this one. What HSE06 adds to the blank is taken from a blank with eight. No cell was tested for whether bonds still join the silica to the hafnia.", "check_against_measurements": "At this dose the method failed its check. With La, Al and Y, mean shifts from the blank were 0.165 V off, where predicting no shift gives 0.166, though the three came out in the measured order. From the stack with no layer, which wasn't the check's zero, they were 0.05 V off. The measured values were interpolated or scaled from other doses, and the other elements and quantities are unchecked at this one. No measured shift was compared for Tm.", "limits": "There is no silicon channel, gate metal or fixed charge, and the layer was put at the interface by hand. The potentials have no explicit long-range electrostatics. PET-MAD's energies favour large dipoles more than r²SCAN's do, so it probably exaggerates differences between layers. The slab's free faces can set its gap. The melt's height is fixed by an assumed volume for each oxide, which the added thickness mostly repeats.", "note": "This is one small glass. Its step scatters from glass to glass by 0.6 to 1.2 V, depending on the layer, so only the mean of many is a prediction. A state's shares are as our DFT code divides it among the atoms, and another division would give other shares.", "caution": "Some of these results are doubtful; see the notes after them.", "zero_of_the_shifts": "The blank only adds HfO₂ to HfO₂, which should shift nothing, yet its vacuum step lies 0.21 ± 0.05 V from that of the stack with no layer, for an unknown cause. So the zero of these shifts is unsure by about that much, and those from the blank were mostly more negative than the measured ones. This layer's mean shift is negative from the blank and positive from the stack with no layer, so the calculation doesn't show which way it moves a threshold.", "threshold_shift_of_all_cells_V": {"mean": -0.012, "standard_error": 0.068, "cells": 128, "mean_from_the_stack_with_no_layer": 0.201}, "r2SCAN": {"vacuum_step_hafnia_less_silica_eV": -1.982, "slab_gap_eV": 3.845, "highest_filled_state_shares": {"Si": 0.03, "O": 0.96, "Hf": 0.0, "Tm": 0.01}, "lowest_empty_state_shares": {"Si": 0.0, "O": 0.4, "Hf": 0.6, "Tm": 0.0}, "threshold_shift_V": 0.29, "largest_force_left_eV_per_angstrom": 0.101, "dopants": {"Tm": {"effective_coordination_number": 4.62, "oxygen_bond_angstrom": 2.186, "share_of_its_oxygens_on_Si": 0.67, "share_of_its_oxygens_on_Hf": 0.56}}, "Si_O_Si_bridges": 41, "oxygens_on_one_Si": 14, "O_O_bonds": 0}, "structure_from_the_learned_potentials": {"cell_angstrom": [10.5, 10.5, 28.0], "elements": "Si Si O O O Si O Si Si O O Si O O Si O O O O O O Si O O Si Si Si Si O O O Si O O O O Si O Si O O O O O Si O O O Si O O Si O Si O O Si O O O Si O Si O O O O O Si O Si O Hf O Hf O O O O O O O O O Hf Hf Hf Hf O O O O O O O Hf Hf Hf O O O O O Hf Hf O O O O Hf O Hf O O O Hf O Hf Hf O Hf O O Hf O O O O Hf Hf Hf O Hf O O O O O Hf O Hf O O O Tm O O O O Tm O Tm O Tm", "tags": "1101001110111000010010110100001001100010000000110111110001011111001110111111111111212121212221121122212222212222121221221212122121211121211112221111111111", "positions_angstrom": [[10.321, 7.71, 12.233], [5.671, 7.505, 9.596], [6.332, 1.3, 5.268], [4.093, 0.347, 16.917], [5.314, 8.679, 8.476], [4.929, 1.329, 6.122], [4.348, 7.223, 14.128], [7.882, 4.844, 10.412], [0.663, 1.446, 15.305], [9.841, 3.925, 6.995], [6.387, 4.526, 10.897], [8.269, 8.681, 14.113], [4.925, 9.285, 12.554], [1.359, 10.039, 5.515], [8.41, 9.022, 7.462], [3.289, 8.158, 5.695], [5.456, 6.79, 6.491], [2.932, 5.299, 15.349], [3.045, 9.826, 7.708], [9.927, 9.384, 7.033], [4.393, 6.599, 10.081], [8.284, 3.799, 7.457], [3.048, 2.932, 10.428], [5.373, 9.664, 15.127], [10.483, 0.13, 6.16], [1.694, 9.899, 13.524], [7.74, 1.018, 6.042], [6.879, 6.454, 7.186], [4.402, 2.863, 6.202], [0.426, 1.409, 7.03], [2.63, 10.419, 12.304], [3.821, 6.833, 6.474], [3.861, 0.31, 5.432], [5.942, 2.298, 15.256], [0.862, 3.705, 11.622], [8.003, 7.577, 6.857], [0.567, 2.962, 7.421], [3.082, 6.84, 7.952], [1.619, 3.608, 10.185], [7.867, 2.301, 7.029], [8.279, 9.181, 9.054], [9.19, 0.723, 5.289], [6.716, 6.516, 8.805], [3.444, 5.372, 5.848], [4.472, 10.071, 8.481], [1.948, 3.514, 6.847], [9.757, 2.248, 15.356], [4.303, 10.414, 10.124], [2.856, 9.693, 6.078], [9.534, 8.583, 11.117], [8.55, 6.403, 10.249], [3.332, 5.767, 9.116], [6.671, 8.107, 10.741], [10.291, 4.744, 12.25], [8.104, 3.951, 9.049], [0.556, 2.949, 9.04], [3.469, 4.04, 6.797], [0.621, 0.546, 13.934], [7.447, 10.14, 6.824], [0.958, 8.564, 12.994], [4.232, 5.592, 14.384], [2.13, 2.232, 15.352], [5.314, 8.513, 13.937], [6.832, 7.923, 14.04], [3.98, 4.497, 8.302], [5.157, 0.792, 7.656], [1.99, 5.202, 9.782], [8.17, 10.224, 13.793], [4.179, 0.029, 11.773], [7.414, 4.981, 6.761], [8.266, 8.016, 10.256], [2.579, 9.73, 14.908], [7.543, 6.506, 18.544], [0.303, 5.435, 16.743], [7.603, 1.326, 18.611], [2.489, 5.429, 18.249], [9.325, 2.644, 19.104], [0.343, 6.257, 11.84], [5.815, 7.879, 19.081], [9.432, 0.181, 18.705], [7.477, 8.062, 17.281], [4.129, 4.691, 13.074], [2.374, 9.573, 22.723], [5.766, 5.448, 18.187], [2.372, 2.889, 21.198], [2.301, 4.055, 16.714], [5.871, 8.138, 21.203], [9.3, 9.16, 17.373], [4.122, 6.734, 20.717], [2.297, 0.091, 18.634], [9.373, 9.569, 22.728], [7.622, 9.256, 20.911], [2.371, 1.513, 22.67], [0.678, 2.967, 17.383], [7.654, 0.053, 16.833], [4.124, 0.223, 22.295], [2.393, 9.402, 17.023], [9.409, 3.942, 17.503], [2.372, 6.763, 22.673], [0.622, 9.256, 20.908], [0.625, 6.735, 20.716], [0.638, 0.344, 16.614], [0.622, 4.006, 20.905], [5.872, 2.89, 21.198], [7.623, 0.222, 22.296], [2.37, 4.321, 22.724], [7.62, 6.736, 20.717], [9.345, 5.388, 18.89], [4.121, 1.485, 20.714], [7.623, 5.473, 22.296], [0.625, 1.484, 20.712], [9.372, 2.888, 21.197], [9.383, 7.882, 18.98], [5.874, 4.317, 22.727], [5.902, 2.647, 19.001], [4.122, 5.473, 22.298], [7.624, 1.484, 20.713], [5.811, 9.319, 17.248], [0.623, 5.472, 22.295], [9.373, 6.76, 22.67], [0.702, 1.362, 18.629], [4.123, 4.007, 20.91], [5.878, 0.138, 18.733], [9.372, 8.139, 21.202], [5.53, 5.149, 15.281], [4.125, 9.259, 20.906], [9.372, 1.508, 22.666], [8.018, 5.292, 16.642], [2.373, 8.139, 21.2], [4.138, 1.571, 18.587], [0.623, 0.223, 22.294], [2.361, 7.833, 19.088], [4.097, 6.715, 18.623], [0.697, 8.203, 17.176], [5.872, 9.567, 22.732], [4.067, 8.142, 17.138], [9.373, 4.319, 22.725], [4.109, 3.168, 17.096], [6.013, 3.912, 16.69], [7.733, 2.744, 17.098], [0.675, 6.62, 18.529], [5.873, 1.507, 22.665], [7.623, 4.007, 20.908], [5.87, 6.758, 22.673], [7.855, 1.338, 15.114], [9.168, 8.408, 15.462], [10.089, 4.779, 13.845], [9.107, 7.472, 13.31], [4.73, 1.405, 12.476], [9.448, 6.154, 15.194], [8.886, 4.321, 11.574], [4.723, 3.443, 11.588], [2.431, 2.591, 19.112], [4.179, 1.161, 14.886]]}, "structure_after_r2SCAN": {"cell_angstrom": [10.5, 10.5, 28.0], "elements": "Si Si O O O Si O Si Si O O Si O O Si O O O O O O Si O O Si Si Si Si O O O Si O O O O Si O Si O O O O O Si O O O Si O O Si O Si O O Si O O O Si O Si O O O O O Si O Si O Hf O Hf O O O O O O O O O Hf Hf Hf Hf O O O O O O O Hf Hf Hf O O O O O Hf Hf O O O O Hf O Hf O O O Hf O Hf Hf O Hf O O Hf O O O O Hf Hf Hf O Hf O O O O O Hf O Hf O O O Tm O O O O Tm O Tm O Tm", "tags": "1101001110111000010010110100001001100010000000110111110001011111001110111111111111212121212221121122212222212222121221221212122121211121211112221111111111", "positions_angstrom": [[10.285, 7.609, 12.124], [5.676, 7.504, 9.597], [6.332, 1.3, 5.268], [3.869, 0.244, 16.734], [5.314, 8.679, 8.476], [4.929, 1.329, 6.122], [4.164, 7.162, 13.98], [7.878, 4.836, 10.404], [0.422, 1.325, 15.09], [9.841, 3.925, 6.995], [6.382, 4.539, 10.89], [8.088, 8.617, 13.858], [4.792, 9.168, 12.387], [1.359, 10.039, 5.515], [8.41, 9.022, 7.462], [3.289, 8.158, 5.695], [5.456, 6.79, 6.491], [2.664, 5.243, 15.1], [3.045, 9.826, 7.708], [9.927, 9.384, 7.033], [4.396, 6.603, 10.078], [8.284, 3.799, 7.457], [3.022, 2.832, 10.37], [5.216, 9.583, 14.944], [10.483, 0.13, 6.16], [1.563, 9.803, 13.394], [7.74, 1.018, 6.042], [6.879, 6.454, 7.186], [4.402, 2.863, 6.202], [0.426, 1.409, 7.03], [2.524, 10.376, 12.221], [3.821, 6.833, 6.474], [3.861, 0.31, 5.432], [5.682, 2.23, 15.1], [0.858, 3.625, 11.614], [8.003, 7.577, 6.857], [0.567, 2.962, 7.421], [3.082, 6.84, 7.952], [1.62, 3.569, 10.173], [7.867, 2.301, 7.029], [8.279, 9.181, 9.054], [9.19, 0.723, 5.289], [6.716, 6.516, 8.805], [3.444, 5.372, 5.848], [4.472, 10.071, 8.481], [1.948, 3.514, 6.847], [9.506, 2.095, 15.119], [4.25, 10.439, 10.081], [2.856, 9.693, 6.078], [9.599, 8.543, 11.006], [8.563, 6.377, 10.233], [3.336, 5.769, 9.118], [6.695, 8.09, 10.737], [10.284, 4.663, 12.222], [8.104, 3.951, 9.049], [0.556, 2.949, 9.04], [3.469, 4.04, 6.797], [0.426, 0.401, 13.741], [7.447, 10.14, 6.824], [0.923, 8.404, 12.937], [4.023, 5.539, 14.227], [1.863, 2.15, 15.134], [5.166, 8.416, 13.777], [6.678, 7.803, 13.858], [3.98, 4.497, 8.302], [5.157, 0.792, 7.656], [2.021, 5.166, 9.811], [7.93, 10.143, 13.501], [4.079, -0.029, 11.702], [7.414, 4.981, 6.761], [8.274, 7.993, 10.215], [2.416, 9.67, 14.786], [7.32, 6.432, 18.311], [0.09, 5.357, 16.571], [7.372, 1.25, 18.371], [2.277, 5.361, 18.008], [9.084, 2.568, 18.882], [0.327, 6.159, 11.78], [5.591, 7.81, 18.85], [9.196, 0.108, 18.49], [7.269, 7.991, 17.05], [4.006, 4.639, 12.915], [2.138, 9.488, 22.49], [5.537, 5.363, 18.023], [2.136, 2.804, 20.965], [2.021, 3.998, 16.454], [5.635, 8.053, 20.97], [9.076, 9.102, 17.151], [3.886, 6.65, 20.484], [2.062, 0.02, 18.443], [9.137, 9.484, 22.495], [7.386, 9.172, 20.678], [2.135, 1.428, 22.437], [0.422, 2.887, 17.156], [7.426, -0.01, 16.616], [3.888, 0.139, 22.062], [2.178, 9.292, 16.864], [9.168, 3.875, 17.306], [2.136, 6.678, 22.44], [0.386, 9.172, 20.675], [0.389, 6.651, 20.484], [0.414, 0.255, 16.42], [0.386, 3.922, 20.672], [5.636, 2.805, 20.965], [7.387, 0.138, 22.063], [2.134, 4.237, 22.491], [7.384, 6.652, 20.484], [9.117, 5.307, 18.704], [3.885, 1.401, 20.481], [7.387, 5.388, 22.064], [0.389, 1.4, 20.479], [9.136, 2.804, 20.964], [9.158, 7.805, 18.752], [5.638, 4.233, 22.494], [5.656, 2.586, 18.742], [3.886, 5.388, 22.066], [7.388, 1.4, 20.48], [5.59, 9.24, 17.047], [0.387, 5.388, 22.062], [9.137, 6.675, 22.438], [0.465, 1.288, 18.398], [3.887, 3.922, 20.677], [5.658, 0.072, 18.525], [9.136, 8.054, 20.969], [5.26, 5.094, 15.198], [3.889, 9.174, 20.673], [9.136, 1.424, 22.433], [7.796, 5.253, 16.469], [2.137, 8.055, 20.968], [3.882, 1.488, 18.362], [0.387, 0.139, 22.061], [2.132, 7.772, 18.849], [3.881, 6.616, 18.393], [0.458, 8.106, 16.942], [5.636, 9.482, 22.499], [3.853, 8.047, 16.928], [9.137, 4.235, 22.492], [3.82, 3.073, 16.862], [5.745, 3.792, 16.544], [7.513, 2.674, 16.871], [0.452, 6.545, 18.309], [5.637, 1.422, 22.432], [7.387, 3.922, 20.675], [5.634, 6.673, 22.44], [7.58, 1.247, 14.848], [8.968, 8.418, 15.226], [10.09, 4.731, 13.819], [8.976, 7.402, 13.106], [4.642, 1.313, 12.452], [9.247, 6.137, 15.036], [8.858, 4.273, 11.574], [4.715, 3.368, 11.49], [2.182, 2.518, 18.891], [3.913, 1.113, 14.717]]}, "notes_on_the_results": {"known_limit": "Where our DFT code holds a lanthanide's 4f shell in the core, it uses pslibrary's PAW files with an added f projector. That projector was set by agreement with VASP, so a repeat in VASP isn't wholly independent. "}, "run_times": ["melt and quench of 2 cells with the learned potential PET-MAD, 64 runs (154 atoms): 1,906 to 5,126 s each on 4 vCPUs (AMD EPYC, Intel Xeon).", "r²SCAN relaxation in our DFT code, 128 runs (154 atoms): 114 to 823 s each on 16 vCPUs (AMD EPYC, Intel Xeon).", "HSE06 single point in our DFT code, 4 runs (154 atoms): 477 to 564 s each on 16 vCPUs (AMD EPYC)."]}